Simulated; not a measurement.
{"formula": "Y3Zn9Sn2", "space_group": "Immm", "property": "Mössbauer parameters", "of": {"nucleus": "119Sn"}, "method": {"name": "r²SCAN", "program": "dft", "known_error": "In our tests its isomer shifts missed 27 measured ones by 0.12 mm/s on average, and its splittings were typically a quarter off, and too large for tin(II)."}, "notes": ["The parameters are for atoms at rest. Velocities are for the γ ray of 23.87 keV. The splitting has the sign of eQVzz, for the excited level's tabulated quadrupole moment Q of −132 mb (Stone, IAEA, INDC(NDS)-0833, 2021).", "The isomer shift is against CaSnO₃ or SnO₂, from the density at the nucleus by a straight line that is fitted to the measured shifts of 27 sites. How well it ranks similar crystals hasn't been tested.", "Spin–orbit coupling is left out, which can move the gradients at and beside Sn. In our tests it moved some heavy elements' by next to nothing, and Bi's in Bi₂Se₃ by over half."], "structure": {"cell": {"a": 4.212, "b": 9.954, "c": 12.646}, "sites": [["Y", "2a", 0, 0, 0], ["Y", "4i", 0, 0, 0.307], ["Zn", "2d", 0.5, 0, 0.5], ["Zn", "8l", 0, 0.2665, 0.1582], ["Zn", "8l", 0, 0.3784, 0.3377], ["Sn", "4h", 0, 0.2091, 0.5]], "relaxed_in": "r²SCAN", "starting_structure": "a calculated one from the Alexandria database"}, "values": {"sites": {"Sn": {"isomer_shift_mm_per_s": 1.81, "quadrupole_splitting_mm_per_s": -0.91, "Vzz_1e21_V_per_m2": 10.9, "asymmetry": 0.23, "Vzz_axis": "along a"}}}, "ground_state": {"method": "r²SCAN", "program": "dft", "energy_above_hull_meV_per_atom": 78, "magnetic_order": "none"}, "notes_on_the_results": {"notes": ["By Löwdin's projections, Sn's valence shell holds 1.59 s and 3.77 p electrons, of which the p orbital along the axis of Vzz holds 1.20 electrons, and the two across it 1.28 each on average. These counts move charge from anions to cations, so they compare only between sites with like neighbours, and to about 0.03 electron. In our tests an imbalance of under 0.2 electron followed the gradient poorly. In a few test crystals an s electron was worth about +3.6 mm/s of shift, and a p electron −0.4."]}, "run_times": {"this_property": ["r²SCAN single point with electric field gradients, 2 runs (14 atoms): 12 s (324 k-points) and 25 s (675 k-points) on 16 vCPUs.", "r²SCAN single point (14 atoms, 324 k-points): 15 s on 16 vCPUs (AMD EPYC).", "Together these used 14 vCPU-minutes."]}}